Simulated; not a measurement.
{"formula": "Ca2NiIr3Si4", "space_group": "P-4m2", "property": "relaxed structure and formation energy", "method": {"name": "r²SCAN", "program": "dft", "known_error": "On alloys and other crystals with few anions or none in our tests, it missed measured formation enthalpies by 0.05 eV per atom and volumes by 1.5% on average. Its competing phases and elements may have used any of our builds. Put on one zero, their energies agreed within 0.13 meV per atom in nine of ten, but about one magnetic run in fifty ended in another state."}, "notes": ["A learned potential took the relaxation's first steps, and DFT finished it. No distortion of lower symmetry was looked for, except any that an order of spins or orbitals brings, so the crystal may be unstable against one.", "The values with spin–orbit coupling rest on a further run, with no atom moved. All the others leave it out.", "The hull is built from a list of measured and predicted phases of these elements, in the same method. Most of those were relaxed by a learned potential and then loosely by DFT, which in a few left the potential's cell as it was.", "In our tests the cohesive energies of 22 transition metals missed by 0.4 eV per atom on average, and a compound carries its elements' errors in proportion.", "The states at the Fermi level are averaged over about 0.1 eV.", "A label such as Ir1 counts that element's sites, in the structure's order.", "The formation energy is relative to fcc Ca, ferromagnetic fcc Ni, fcc Ir and diamond Si.", "Our list of phases has no other structure of this formula, so none was compared."], "structure": {"cell": {"a": 4.052, "c": 9.994}, "sites": [["Ca", "2g", 0, 0.5, 0.2486], ["Ni", "1a", 0, 0, 0], ["Ir", "1b", 0.5, 0.5, 0], ["Ir", "2g", 0, 0.5, 0.6306], ["Si", "1c", 0.5, 0.5, 0.5], ["Si", "1d", 0, 0, 0.5], ["Si", "2g", 0, 0.5, 0.8751]], "relaxed_in": "r²SCAN", "before_relaxation": {"source": "a calculated one from the Alexandria database", "space_group": "P-4m2", "cell": {"a": 4.102, "c": 9.977}, "sites": [["Ca", "2g", 0, 0.5, 0.2494], ["Ni", "1a", 0, 0, 0], ["Ir", "1b", 0.5, 0.5, 0], ["Ir", "2g", 0, 0.5, 0.6295], ["Si", "1c", 0.5, 0.5, 0.5], ["Si", "1d", 0, 0, 0.5], ["Si", "2g", 0, 0.5, 0.8751]]}}, "values": {"formation_energy_eV_per_atom": -0.859, "energy_above_hull_meV_per_atom": 71, "cohesive_energy_eV_per_atom": 5.75, "band_gap_eV": 0.0, "states_at_fermi_level_per_eV_per_atom": 0.6, "unenhanced_sommerfeld_coefficient_mJ_per_K2_per_mol_of_atoms": 1.42, "density_g_per_cm3": 8.38, "volume_Å3_per_atom": 16.41, "magnetic_order": "none", "formation_energy_with_spin_orbit_eV_per_atom": -0.852, "band_gap_with_spin_orbit_eV": 0.0, "states_at_fermi_level_with_spin_orbit_per_eV_per_atom": 0.56, "dimensions_of_bonding": 3, "is_polar": false, "nearest_neighbours_Å": {"Ir–Si": 2.38, "Ni–Si": 2.38, "Ca–Ir": 3.11}, "neighbours": {"Ca": "6 Ir (4 at 3.11 and 2 at 3.21 Å), 8 Si (4 at 3.12 and 4 at 3.23 Å) and 2 Ni at 3.21 Å [1 more Si at 3.73 Å]", "Ni": "4 Si at 2.38 Å, 4 Ir at 2.86 Å and 4 Ca at 3.21 Å", "Ir1": "4 Si at 2.38 Å, 4 Ni at 2.86 Å and 4 Ca at 3.21 Å", "Ir2": "5 Si (4 at 2.41 and 1 at 2.44 Å) and 4 Ca at 3.11 Å", "Si1 and Si2": "4 Ir at 2.41 Å, 4 Si at 2.86 Å and 4 Ca at 3.23 Å", "Si3": "2 Ni at 2.38 Å, 3 Ir (2 at 2.38 and 1 at 2.44 Å) and 4 Ca at 3.12 Å [1 more Ca at 3.73 Å]"}, "shortest_distances_of_other_pairs_Å": {"Ir–Ir": 3.88}, "lowest_mixture_of_other_formulas": [{"formula": "CaIr2Si2", "space_group": "I4/mmm", "share_of_atoms": 0.75, "formation_energy_eV_per_atom": -1.022, "structure_is_by_analogy": true}, {"formula": "CaNi2Si2", "space_group": "I4/mmm", "share_of_atoms": 0.25, "formation_energy_eV_per_atom": -0.653, "structure_is_from": "the Materials Project"}], "energy_above_that_mixture_meV_per_atom": 71}, "notes_on_the_results": {"notes": ["Weak moments appear on a coarse mesh of k-points, but not on the finest."]}, "run_times": {"relaxation_and_ground_state": ["The learned potential PET-OMat, first guess at the structure, which DFT may not use (10 atoms): 11 s on 4 vCPUs (AMD EPYC).", "r²SCAN single point, 11 runs: from 9 s (10 atoms, 196 k-points, light settings) to 58 s (20 atoms, 98 k-points, spin-polarised, light settings) on 4 vCPUs (AMD EPYC), summing to 5.1 min.", "r²SCAN single point, 8 runs (spin-polarised): from 21 s (10 atoms, 576 k-points) to 47 s (40 atoms, 49 k-points, light settings) on 16 vCPUs (AMD EPYC), summing to 4.2 min.", "r²SCAN relaxation (10 atoms, 256 k-points, spin-polarised, 5 steps): 29 s on 16 vCPUs (Intel Xeon).", "r²SCAN single point with band energies (10 atoms, 256 k-points, bands at 148 k-points): 13 s on 16 vCPUs (AMD EPYC).", "r²SCAN single point with density of states (10 atoms, 147 k-points, 1,176-point k-mesh for the density of states): 18 s on 4 vCPUs (AMD EPYC).", "r²SCAN+SOC single point with density of states (10 atoms, 147 k-points, 1,176-point k-mesh for the density of states): 36 s on 16 vCPUs (AMD EPYC).", "Together these used 1.8 vCPU-hours."]}}